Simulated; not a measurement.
{"formula": "La12Co5Zn", "space_group": "Immm", "property": "altermagnetism and spin splitting", "method": {"name": "r²SCAN", "program": "dft", "known_error": "Its classing of a given order agreed with a second analysis for all 137 antiferromagnets in our tests, so it is as sure as the calculated order and structure."}, "notes": ["These values belong to the calculated collinear order, which may well not be the real one, and another order would have others.", "The remaining notes are on the crystal's structure and ground state.", "r²SCAN puts the magnetic metals Cr, Fe and Co too low in energy beside many of their compounds, so one that has been made can seem unstable, most of all where that element is among its competing phases.", "r²SCAN can give a metal moments that are too large, or that the real one lacks, and can choose the wrong order."], "caution": "The crystal's structure or ground state is in some doubt; see the notes after the results.", "structure": {"cell": {"a": 9.486, "b": 10.041, "c": 10.404}, "sites": [["La", "8l", 0, 0.1908, 0.2133], ["La", "8m", 0.313, 0, 0.3323], ["La", "8n", 0.3026, 0.1712, 0], ["Co", "2a", 0, 0, 0], ["Co", "4g", 0, 0.3108, 0], ["Co", "4j", 0.5, 0, 0.1448], ["Zn", "2c", 0.5, 0.5, 0]], "relaxed_in": "r²SCAN", "starting_structure": "a calculated one from the Alexandria database"}, "values": {"is_altermagnet": false, "largest_spin_moment_within_a_sphere_μB": 1.55}, "ground_state": {"method": "r²SCAN", "program": "dft", "energy_above_hull_meV_per_atom": 44, "magnetic_order": "antiferromagnetic", "kind_of_order_is_decided_in_this_method": false}, "notes_on_the_results": {"notes": ["In the calculated order, spins are parallel out to 6.92 Å, and opposed in all of the Co2–Co2 pairs at 7.15 Å and in all of the Co1–Co2 pairs at 7.29 Å. An element's sites are numbered as they come in the structure. The real crystal's pattern can be another.", "It isn't an altermagnet, since a translation takes one spin's atoms to the other's, which makes the two spins' bands the same at every k-point. None of the orders that were searched is one.", "The remaining notes are on the crystal's structure and ground state.", "The crystal's relaxation moved far from the starting structure.", "The magnetic order is undecided, since the lowest states are too close to rank with confidence."]}}